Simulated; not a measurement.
{"series": "Core levels after adsorption of NH2 on bare Cu", "what_changes": "the face", "about": "These values are gathered from the members' own records, and the series may have further members that aren't given here. A pair of members is compared in the methods that have both. The methods disagree on it if two put it in opposite orders, each by more than any stated margin, and it's otherwise too close to tell if one is within that margin. Signs are counted likewise. A percentage is null where the mean size is within the margin. Agreement between methods doesn't show that they're right.", "quantities": [{"quantity": "N 1s binding energy from the Fermi level, in eV", "methods_and_checks": ["Plane-wave PAW DFT in VASP 6.6.1, as the difference of total energies with and without a core hole, corrected on a surface for the hole's periodic images. Each functional takes the same structure, which r²SCAN+rVV10 in our DFT code relaxed, mostly from a learned potential's proposal. Each element's binding energies are tied to one measured line, so the functionals' agreement on their size shows little, and it's their changes between members that test them. The runs have a frozen core, and on our test molecules r²SCAN's 2p shifts of Al, Si, P and S were on average 6 to 7% larger than all-electron PySCF's, by up to 0.6 eV, and some metals' were off by as large a share or more. A small shift whose initial- and final-state parts nearly cancel can be off by a larger one. A member with unlike atoms of an element gives the sort that its note names. Unless the quantity names an element, that atom can be of another element from one member to the next, as the one that binds comes first. Outside metals each face has its own zero, its vacuum level, so a change of binding energy between faces includes that of their potentials, and spectra wouldn't show it as it stands. Members can differ in their site and coverage, and their own records have the known errors."], "members": [{"member": "bare Cu(111)", "note": "1s of N in NH2, bonded to 2 H, and to 2 Cu of the surface", "r²SCAN": 397.51, "RPBE": 397.58, "PBEsol": 397.65}, {"member": "bare Cu(100)", "note": "1s of N in NH2, bonded to 2 H, and to 2 Cu of the surface", "r²SCAN": 397.55, "RPBE": 397.61, "PBEsol": 397.67}], "agreement": {"margin": 0.1, "all methods": {"on_each_member's_sign": {"agree": 2, "disagree": 0}, "on_each_pair's_order": {"agree": 0, "disagree": 0, "too_close_to_tell": 1}}, "RPBE against r²SCAN": {"on_each_member's_sign": {"agree": 2, "disagree": 0}, "on_each_pair's_order": {"agree": 0, "disagree": 0, "too_close_to_tell": 1}, "mean_difference": 0.065, "mean_absolute_difference_as_percent_of_the_mean_size": 0.0, "mean_absolute_difference_in_changes_between_members_as_percent_of_their_mean_size": null}, "PBEsol against r²SCAN": {"on_each_member's_sign": {"agree": 2, "disagree": 0}, "on_each_pair's_order": {"agree": 0, "disagree": 0, "too_close_to_tell": 1}, "mean_difference": 0.13, "mean_absolute_difference_as_percent_of_the_mean_size": 0.0, "mean_absolute_difference_in_changes_between_members_as_percent_of_their_mean_size": null}}}, {"quantity": "shift from the substrate's own line, of a surface atom that the species has changed, in eV", "methods_and_checks": ["Plane-wave PAW DFT in VASP 6.6.1, as the difference of total energies with and without a core hole, corrected on a surface for the hole's periodic images. Each functional takes the same structure, which r²SCAN+rVV10 in our DFT code relaxed, mostly from a learned potential's proposal. Each element's binding energies are tied to one measured line, so the functionals' agreement on their size shows little, and it's their changes between members that test them. The runs have a frozen core, and on our test molecules r²SCAN's 2p shifts of Al, Si, P and S were on average 6 to 7% larger than all-electron PySCF's, by up to 0.6 eV, and some metals' were off by as large a share or more. A small shift whose initial- and final-state parts nearly cancel can be off by a larger one. A member with unlike atoms of an element gives the sort that its note names. Unless the quantity names an element, that atom can be of another element from one member to the next, as the one that binds comes first. Outside metals each face has its own zero, its vacuum level, so a change of binding energy between faces includes that of their potentials, and spectra wouldn't show it as it stands. Members can differ in their site and coverage, and their own records have the known errors."], "members": [{"member": "bare Cu(111)", "note": "2p3/2 of surface Cu bonded to 9 Cu, and to N of the species", "r²SCAN": -0.31, "RPBE": -0.29, "PBEsol": -0.27}, {"member": "bare Cu(100)", "note": "2p3/2 of surface Cu bonded to 8 Cu, and to N of the species", "r²SCAN": -0.43, "RPBE": -0.41, "PBEsol": -0.4}], "agreement": {"margin": 0.1, "all methods": {"on_each_member's_sign": {"agree": 2, "disagree": 0}, "on_each_pair's_order": {"agree": 1, "disagree": 0}}, "RPBE against r²SCAN": {"on_each_member's_sign": {"agree": 2, "disagree": 0}, "on_each_pair's_order": {"agree": 1, "disagree": 0}, "mean_difference": 0.02, "mean_absolute_difference_as_percent_of_the_mean_size": 5.4, "mean_absolute_difference_in_changes_between_members_as_percent_of_their_mean_size": 0.0}, "PBEsol against r²SCAN": {"on_each_member's_sign": {"agree": 2, "disagree": 0}, "on_each_pair's_order": {"agree": 1, "disagree": 0}, "mean_difference": 0.035, "mean_absolute_difference_as_percent_of_the_mean_size": 9.5, "mean_absolute_difference_in_changes_between_members_as_percent_of_their_mean_size": 8.3}}}]}